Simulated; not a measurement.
{"formula": "C14H10CdN2O5", "space_group": "P2/c", "property": "relaxed structure and formation energy", "method": {"name": "r²SCAN+rVV10", "program": "dft", "known_error": "On molecular and organic crystals with hydrogen in our tests, none with a Hubbard U, it put 14 formation energies 0.1 eV per atom below their measured enthalpies, and made volumes 5% too small, on average. Its competing phases and elements may have used any of our builds. Put on one zero, their energies agreed within 0.13 meV per atom in nine of ten, but about one magnetic run in fifty ended in another state."}, "notes": ["The hull is built from a list of measured and predicted phases of these elements, in the same method. Most of those were relaxed by a learned potential and then loosely by DFT, which in a few left the potential's cell as it was.", "The formation energy leaves out zero-point energy, which matters with so much hydrogen.", "An organic compound can lie far above the hull and still keep, since its bonds change only over high barriers.", "The groups are judged by their atoms' distances, and leave out bonds to metals.", "A label such as H1 counts that element's sites, in the structure's order.", "The formation energy is relative to N₂ molecules, H₂ molecules, hcp Cd, graphite and O₂ molecules.", "Our list of phases has no other structure of this formula, so none was compared.", "The gap in r²SCAN+rVV10 is typically 20 to 30% too narrow, by our tests."], "caution": "Some of these results are doubtful; see the notes after them.", "values": {"formation_energy_eV_per_atom": -0.314, "energy_above_hull_meV_per_atom": 224, "cohesive_energy_eV_per_atom": 5.2, "band_gap_eV": 1.88, "gap_is_direct": true, "least_direct_gap_eV": 1.88, "density_g_per_cm3": 2.12, "volume_Å3_per_atom": 9.77, "magnetic_order": "none", "covalent_groups_of_non_metals_per_formula_unit": {"C14H8N2O4": 1, "H2O": 1}, "dimensions_of_bonding": 3, "is_polar": false, "nearest_neighbours_Å": {"H–O": 0.98, "H–C": 1.08, "C–O": 1.26, "N–N": 1.26, "C–C": 1.38, "Cd–O": 2.22}, "neighbours": {"N": "1 N at 1.26 Å and 1 C at 1.41 Å (N–N–C 115°)", "H1": "1 O at 0.98 Å, facing 1 O at 1.72 Å (O–H···O 158°)", "H2, H3, H4 and H5": "1 C at 1.08 Å", "Cd": "7 O at 2.22 to 2.62 Å", "C1": "2 O at 1.26 and 1.28 Å (121° apart) and 1 C at 1.48 Å", "C2": "3 C (2 at 1.40 and 1 at 1.48 Å)", "C3, C4, C5 and C6": "1 H at 1.08 Å and 2 C at 1.38 to 1.40 Å (C–C–C 120°)", "C7": "2 C at 1.40 Å and 1 N at 1.41 Å", "O1": "2 H at 0.98 Å (104° apart) and 1 Cd at 2.22 Å", "O2": "1 C at 1.28 Å and 2 Cd at 2.37 and 2.62 Å", "O3": "1 C at 1.26 Å and 1 Cd at 2.25 Å (C–O–Cd 101°)"}, "shortest_distances_of_other_pairs_Å": {"Cd–C": 2.77, "Cd–Cd": 3.88}, "lowest_mixture_of_other_formulas": [{"formula": "C", "share_of_atoms": 0.406}, {"formula": "(NH4)2CO3·H2O", "space_group": "Pnma", "share_of_atoms": 0.266, "formation_energy_eV_per_atom": -0.855, "structure_is_from": "OQMD"}, {"formula": "NH4CH2O2N", "space_group": "Ibam", "share_of_atoms": 0.172, "formation_energy_eV_per_atom": -0.731, "structure_is_from": "the Materials Project"}, {"formula": "Cd(OH)2", "space_group": "Cm", "share_of_atoms": 0.156, "formation_energy_eV_per_atom": -1.19, "structure_is_from": "the Materials Project"}], "energy_above_that_mixture_meV_per_atom": 224}, "structure": {"cell": {"a": 14.823, "b": 6.337, "c": 6.66, "beta": 91.03}, "sites": [["N", "4g", 0.4957, 0.0985, 0.0053], ["H", "4g", 0.0379, 0.1013, 0.1717], ["H", "4g", 0.1847, 0.0426, 0.9674], ["H", "4g", 0.3044, 0.3752, 0.6641], ["H", "4g", 0.3373, 0.1129, 0.4283], ["H", "4g", 0.4567, 0.4707, 0.121], ["Cd", "2e", 0, 0.6566, 0.25], ["C", "4g", 0.1459, 0.4435, 0.0917], ["C", "4g", 0.2355, 0.3435, 0.0694], ["C", "4g", 0.2445, 0.1347, 1.0035], ["C", "4g", 0.3122, 0.4638, 0.1132], ["C", "4g", 0.3293, 0.0473, 0.9815], ["C", "4g", 0.397, 0.3779, 0.0895], ["C", "4g", 0.4062, 0.1692, 0.0252], ["O", "2e", 0, 0.0066, 0.25], ["O", "4g", 0.0736, 0.3342, 0.0684], ["O", "4g", 0.1421, 0.364, 0.6378]], "relaxed_in": "r²SCAN+rVV10", "before_relaxation": {"source": "a measured one from the Crystallography Open Database", "space_group": "P2/c", "cell": {"a": 14.809, "b": 6.423, "c": 7.019, "beta": 90.95}, "sites": [["N", "4g", 0.498, 0.0925, 0.0084], ["H", "4g", 0.017, 0.08, 0.156], ["H", "4g", 0.1895, 0.0486, 0.9684], ["H", "4g", 0.3042, 0.4192, 0.6524], ["H", "4g", 0.333, 0.095, 0.4328], ["H", "4g", 0.4448, 0.436, 0.1145], ["Cd", "2e", 0, 0.6613, 0.25], ["C", "4g", 0.1419, 0.4269, 0.0892], ["C", "4g", 0.2324, 0.3294, 0.0641], ["C", "4g", 0.2407, 0.1265, 0.9983], ["C", "4g", 0.3095, 0.4449, 0.1082], ["C", "4g", 0.3267, 0.0405, 0.9773], ["C", "4g", 0.3935, 0.3577, 0.0861], ["C", "4g", 0.4027, 0.1576, 0.0229], ["O", "2e", 0, 0.0062, 0.25], ["O", "4g", 0.0707, 0.3223, 0.0556], ["O", "4g", 0.1386, 0.3886, 0.6483]]}}, "measured": ["Measured at an unlisted temperature: a = 14.809 Å, b = 6.423 Å, c = 7.019 Å and β = 90.95° (Wang et al., Acta Crystallographica C, 2009; COD 2017320). The relaxed volume is 6.3% smaller. In the measured cell, the relaxed fractional coordinates put every atom but H within 0.19 Å of its measured place, and every H within 0.36 Å. A measured place of H is often rough, above all where it was found with X-rays, which hardly see H and put it too near the atom that it is bonded to. One N atom's nearest N in the measured crystal lies at 1.20 Å, and in the relaxed one those two lie 1.26 Å apart. Either the calculation or the measurement may be at fault, since published coordinates are often much less sure than the cell."], "notes_on_the_results": {"notes": ["DFT reaches this structure both by itself and after a learned potential has taken the relaxation's first steps. No distortion of lower symmetry was looked for, except any that an order of spins or orbitals brings, so the crystal may be unstable against one.", "Its volume ends 6% smaller than in the measured structure from which it began.", "Through its 7 O, Cd shares edges with 2 Cd. That count leaves out N and C.", "No moments survive from a start with parallel spins.", "The band gap is direct, at the zone-boundary point k = (0.5, 0.5, 0). Here k is in the reciprocal axes of the conventional cell."]}, "run_times": {"relaxation_and_ground_state": ["The learned potential PET-MAD, first guess at the structure, which DFT may not use (64 atoms): 51 s on 4 vCPUs (AMD EPYC).", "r²SCAN+rVV10 single point, 3 runs (64 atoms): from 18 s (18 k-points, spin-polarised) to 19 s (60 k-points) on 16 vCPUs (AMD EPYC), summing to 56 s.", "r²SCAN+rVV10 relaxation, 3 runs (64 atoms): from 13 s (18 k-points, 2 steps) to 32 s (18 k-points, 11 steps) on 16 vCPUs (AMD EPYC), summing to 68 s.", "r²SCAN+rVV10 single point with band energies, 2 runs (64 atoms, 18 k-points): 14 s (bands at 25 k-points) and 23 s (bands at 59 k-points) on 16 vCPUs (AMD EPYC).", "Together these used 46 vCPU-minutes."]}}